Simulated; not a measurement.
{"formula": "WO3", "space_group": "P4/nmm", "property": "Seebeck coefficient against doping and temperature", "of": {"carriers": "holes"}, "method": {"name": "Boltzmann equation at a constant relaxation time, on HSE06's bands with spin–orbit coupling, as our own script fitted them to its levels and r²SCAN's", "program": "The DFT code and BoltzTraP2 26.3.1", "known_error": "In our tests on 16 doped crystals with gaps under 1 eV in r²SCAN, it missed 66 measured coefficients by 20 μV/K in the median, and nine in ten by under 70."}, "notes": ["Each mass is that of one parabolic band with as many holes and the same conductivity or Seebeck coefficient.", "While one sign of carrier conducts, the coefficient depends on how the relaxation time changes with energy, and not on its length. The second set of values has scattering in proportion to the density of states, which in doped crystals missed measurements by more, nearly always falling short, and sometimes had the wrong sign.", "Doping only moves the Fermi level in the static crystal's bands, which is crude at 10²¹ per cm³. Phonon drag and polarons are left out, and whether the crystal can be so doped or so heated isn't calculated.", "The remaining notes are on the crystal's structure and ground state.", "A real form can lie above another if it is made at high pressure or temperature. DFT can also misrank two forms, as r²SCAN puts rutile above anatase, and hcp Co above bcc."], "caution": "Some of these results are doubtful; see the notes after them.", "structure": {"origin_choice": 2, "cell": {"a": 5.3, "c": 3.97}, "sites": [["W", "2c", 0.25, 0.25, 0.0702], ["O", "2c", 0.25, 0.25, 0.5083], ["O", "4d", 0, 0, 0]], "relaxed_in": "r²SCAN", "starting_structure": "a calculated one from the Materials Project"}, "values": {"net_doping_per_cm3": [1e+18, 1e+19, 1e+20, 1e+21], "seebeck_coefficient_microvolt_per_K": {"300 K": [656, 458, 259, 75], "600 K": [717, 518, 320, 126], "900 K": [755, 557, 358, 164]}, "seebeck_coefficient_with_scattering_by_density_of_states_microvolt_per_K": {"300 K": [653, 455, 257, 73], "600 K": [713, 514, 316, 120], "900 K": [740, 543, 345, 144]}, "seebeck_coefficient_by_axis_microvolt_per_K": {"a": {"300 K": [656, 458, 259, 75], "600 K": [716, 518, 320, 126], "900 K": [752, 554, 356, 160]}, "c": {"300 K": [null, null, null, null], "600 K": [null, null, null, null], "900 K": [null, null, null, 557]}}, "conductivity_over_relaxation_time_1e18_per_ohm_m_s": {"300 K": [0.018, 0.18, 1.8, 18], "600 K": [0.018, 0.18, 1.8, 18], "900 K": [0.018, 0.18, 1.8, 18]}, "conductivity_over_relaxation_time_by_axis_1e18_per_ohm_m_s": {"a": {"300 K": [0.028, 0.28, 2.7, 27], "600 K": [0.027, 0.27, 2.7, 27], "900 K": [0.027, 0.27, 2.6, 26]}, "c": {"300 K": [null, null, null, null], "600 K": [null, null, null, null], "900 K": [null, null, null, 0.63]}}, "undoped_seebeck_coefficient_microvolt_per_K": {"900 K": -682}, "undoped_seebeck_coefficient_with_scattering_by_density_of_states_microvolt_per_K": {"900 K": -961}, "undoped_seebeck_coefficient_by_axis_microvolt_per_K": {"a": {"900 K": -685}, "c": {"900 K": null}}, "undoped_conductivity_over_relaxation_time_1e18_per_ohm_m_s": {"900 K": 0.0006}, "undoped_conductivity_over_relaxation_time_by_axis_1e18_per_ohm_m_s": {"a": {"900 K": 0.00089}, "c": {"900 K": null}}, "undoped_carriers_of_each_sign_per_cm3": {"900 K": 5500000000000000.0}, "fermi_level_below_the_valence_band_top_eV": {"300 K": [-0.14, -0.08, -0.02, 0.1], "600 K": [-0.32, -0.2, -0.08, 0.09], "900 K": [-0.52, -0.34, -0.16, 0.06]}, "conductivity_mass_in_electron_masses": {"300 K": [1.5, 1.5, 1.5, 1.6], "600 K": [1.6, 1.6, 1.6, 1.6], "900 K": [1.6, 1.6, 1.6, 1.6]}, "seebeck_mass_in_electron_masses": {"300 K": [3.5, 3.5, 3.4, 2.6], "600 K": [2.8, 2.8, 2.8, 2.4], "900 K": [2.5, 2.5, 2.5, 2.3]}, "highest_power_factor_over_relaxation_time_1e10_W_per_m_K2_s": {"300 K": 15, "600 K": 30, "900 K": 47}, "doping_at_that_power_factor_per_cm3": {"300 K": 3e+20, "600 K": 6e+20, "900 K": 1e+21}, "seebeck_coefficient_at_that_power_factor_microvolt_per_K": {"300 K": 165, "600 K": 166, "900 K": 164}, "gap_of_these_bands_eV": 1.7}, "ground_state": {"method": "r²SCAN", "program": "dft", "energy_above_hull_meV_per_atom": 10, "magnetic_order": "none"}, "notes_on_the_results": {"notes": ["The bands are r²SCAN's, corrected by a fit to HSE06's own levels at 58 k-points. Near the edges the fit misses a point that is left out of it by about 1 meV, on average.", "The bands have a gap of 1.70 eV, against a gap of 0.89 eV in r²SCAN with spin–orbit coupling.", "Within 0.3 eV of their top, the valence bands have maxima at Z (one valley). Valleys with a barrier of under 15 meV between them count as one. Where two bands cross, the interpolation can make the crossing look like a valley.", "The sums count the calculated bands' states within 1.2 eV of the band edges, with BoltzTraP2's limit on the Fermi function's argument (fd._FD_XMAX) set to 60. For the second set, our script finds the mean squared velocity at each energy in bins of 0.005 meV, on up to eight randomly shifted k-meshes.", "BoltzTraP2 interpolated the bands from 244 k-points that symmetry leaves distinct, and misses further points near the edges by about 1 meV. As a check, the sums were repeated with those further points in the interpolation, with other random shifts. That changes the given tables of Seebeck coefficients and conductivities by 3% or less, with a coefficient's size taken as at least 86 μV/K and at most 500. The values along an axis are null wherever it conducts under 2% as well as the best, since the fit's errors of a few meV can exceed the bands' own dispersion along it.", "The undoped values hang on the gap, and the coefficient above all on the assumption that electrons and holes have the same relaxation time. At 900 K they hold only for a perfect crystal, since a real one's defects can outnumber so few carriers. At 300 and 600 K so few carriers cross the gap that they aren't given.", "The values without an axis are for grains of all orientations side by side. It can conduct under 5% as well along c as it does at best, so the coefficient there is of little use.", "The highest power factor is sought among the dopings of 10¹⁷ to 10²¹ per cm³ that give the coefficient the carriers' own sign, and leave the Fermi level within 0.5 eV of the gap. At 900 K it is still rising at one of those limits.", "The remaining notes are on the crystal's structure and ground state.", "The crystal lies 10 meV per atom above another structure of this formula, a measured one (COD 2106293) in space group P-1.", "At its size, the gap in r²SCAN is typically 20 to 40% too narrow, by our tests, and can be under half the real one."]}, "run_times": {"this_property": ["r²SCAN+SOC single point with band energies, 4 runs (8 atoms, 160 k-points): from 6 s (bands at 27 k-points) to 9 s (bands at 116 k-points) on 16 vCPUs (AMD EPYC), summing to 32 s.", "r²SCAN+SOC single point with band energies (8 atoms, 160 k-points, bands at 12 k-points): 12 s on 4 vCPUs (AMD EPYC).", "Gaussian-process model of a hybrid's correction to the bands, 3 runs: 1 to 2 s each on 4 vCPUs (AMD EPYC), summing to 4 s.", "HSE06+SOC single point with band energies, 2 runs (8 atoms, 54 k-points, light settings): 45 s (bands at 20 k-points) and 62 s (bands at 26 k-points) on 16 vCPUs (AMD EPYC).", "BoltzTraP2, band interpolation and Boltzmann transport, 2 runs (8 atoms, 8 bands): 20 s (268 irreducible k-points) and 23 s (244 irreducible k-points) on 4 vCPUs (AMD EPYC).", "BoltzTraP2, band interpolation and search for valleys (8 atoms, 8 bands, 244 irreducible k-points): 11 s on 4 vCPUs (AMD EPYC).", "Together these used 42 vCPU-minutes."]}}